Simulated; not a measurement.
{"formula": "Zr2InSb2", "space_group": "P4/mbm", "property": "orbital make-up of the electronic states", "method": {"name": "r²SCAN, with Löwdin's projections of the states", "program": "our DFT code", "known_error": "In our tests on 61 crystals, our DFT code and VASP agreed within 0.05 eV on a centre and 1 point on a share nine times in ten, but another choice of orbitals often changes a share by 10 to 60% of itself, and typically moves a centre by 0.1 eV, or by 0.3 for an early metal's d and 0.7 for a metal's p."}, "notes": ["Our DFT code projects the states on free atoms' orbitals, made orthogonal by Löwdin's method, and our own script averages over energy, so counts and shares are approximate.", "A shell's centre is the mean energy of the middle 80% of its filled states, over all its element's atoms, and its marks are the means around their 10% and 90% points. Its count includes its share of the bonds, so a formally empty shell has one too.", "Energies are from the Fermi level, and states are counted down to −17 eV. A shell may have gaps between its marks, so its centre is a mean and needn't be a level. Weight in a distant band can pull a mark far out, and the centre too.", "Densities of states are of both spins, and are converged to about 5%, except beside narrow peaks and in dips. Those at the Fermi level are averaged over about 0.1 eV, so beside a steep edge they take in its tail.", "The rest of the states lies in shells that aren't named, such as most elements' outer s, or in no orbital, as between the atoms. Most metals' empty p shells aren't projected on, so their neighbours' counts and shares take in part of that weight.", "These states are calculated without spin–orbit coupling, which would split In 5p and Sb 5p."], "structure": {"cell": {"a": 7.879, "c": 3.863}, "sites": [["Zr", "4g", 0.1469, 0.6469, 0], ["In", "2a", 0, 0, 0], ["Sb", "4h", 0.3498, 0.8498, 0.5]], "relaxed_in": "r²SCAN", "starting_structure": "a calculated one from the Alexandria database"}, "values": {"filled_shells": {"Zr 4d": {"electrons_per_atom": 3.2, "centre_eV": -2.03, "lower_mark_eV": -6.2, "upper_mark_eV": -0.3}, "In 5s": {"electrons_per_atom": 1.4, "centre_eV": -5.27, "lower_mark_eV": -7.0, "upper_mark_eV": -2.3}, "In 5p": {"electrons_per_atom": 1.8, "centre_eV": null, "lower_mark_eV": null, "upper_mark_eV": -0.3}, "Sb 5s": {"electrons_per_atom": 1.5, "centre_eV": -9.67, "lower_mark_eV": -10.7, "upper_mark_eV": -6.5}, "Sb 5p": {"electrons_per_atom": 3.5, "centre_eV": -2.98, "lower_mark_eV": -5.4, "upper_mark_eV": -1.1}}, "states_at_the_fermi_level_per_eV_per_atom": 0.51, "mean_states_per_eV_per_atom_in_ranges_from_the_fermi_level": {"−1.5 to 0 eV": 0.66, "−0.3 to 0 eV": 0.69, "0 to 0.3 eV": 0.47, "0 to 1.5 eV": 0.51}, "shares_at_the_fermi_level_percent": {"Zr 4d": 66, "In 5p": 19, "Sb 5p": 10, "Sb 5s": 1, "In 5s": 1, "the rest": 4}, "states_at_the_fermi_level_per_eV_per_atom_of_its_element": {"Zr 4d": 0.84, "In 5s": 0.014, "In 5p": 0.47, "Sb 5s": 0.012, "Sb 5p": 0.13}}, "ground_state": {"method": "r²SCAN", "program": "our DFT code", "energy_above_hull_meV_per_atom": 105, "magnetic_order": "none"}, "notes_on_the_results": {"notes": ["Part of In 5p lies far down, among the s bands, which pull its lower mark down to −8.8 eV, and can pull its centre too, which comes out at −2.81 eV, so neither is given as a value.", "Within 1.5 eV of the Fermi level the density of states, per eV and atom and averaged over about 0.1 eV, is highest (1.16) at −1.45 eV. It stays above half of that from −1.73 to −1.23 eV, which reaches beyond those 1.5 eV. Within 1.5 eV of the Fermi level it is lowest (0.29) at −0.85 eV."]}, "run_times": {"this_property": ["Our DFT code, r²SCAN single point with density of states (10 atoms, 225 k-points, 1,377-point k-mesh for the density of states): 33 s on 16 vCPUs (Intel Xeon)."]}}